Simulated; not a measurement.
{"formula": "NaPO3NH3", "space_group": "P6_3", "property": "point defect", "of": {"defect": "Pm on Na's site"}, "method": {"name": "r²SCAN supercell at one k-point, searched from several starting structures in PBEsol, corrected for its size, and set against HSE06's band edges, with the 4f electrons of Pm held in the core, as many as Pm³⁺ has", "program": "VASP 6.6.1, with our DFT code for the band edges and the permittivity, and pydefect 0.10.1 for the correction", "known_error": "This sort of defect wasn't checked systematically, but donors' levels deeper than 0.1 eV were 0.4 eV from measured ones on average, and anion vacancies' 0.6 eV; any level at which the 4f shell of Pm gains or loses an electron is missing, and so is any charge that needs one; formation energies were 0.5 eV off for Schottky and Frenkel pairs, nearly all in halides, and a like calculation of neutral oxygen vacancies was 0.8 eV off."}, "notes": ["Charges from +2 to −2 were calculated, in a supercell of 108 atoms whose images lie 9.9 Å apart. There, at one mean-value k-point, away from Γ, VASP relaxed 18 defect structures with PBEsol, and then, with r²SCAN, the best at each charge that the defect held. A relaxation stops, often at its first step in the second functional, once it is predicted to gain under 4 meV more in the first or 8 meV in the second, and that gain is counted. One that runs out of steps may have up to 50 meV left. The size correction (after Kumagai and Oba) uses a static permittivity of 4.4 to 5.6 by axis.", "Only the nearest neighbours are listed, so longer bonds may be left out.", "The remaining notes are on the crystal's structure and ground state.", "The gap in r²SCAN is typically 20 to 30% too narrow, by our tests."], "caution": "Some of these results are doubtful; see the notes after them.", "structure": {"cell": {"a": 5.743, "c": 5.995}, "sites": [["Na", "2a", 0, 0, 0], ["P", "2b", "1/3", "2/3", 0.1901], ["O", "6c", 0.1495, 0.3739, 0.2485], ["N", "2b", "1/3", "2/3", 0.8923], ["H", "6c", 0.1549, 0.6473, 0.8314]], "relaxed_in": "r²SCAN", "starting_structure": "a calculated one from the Materials Project"}, "values": {"stable_charges": null, "transition_levels": null, "formation_energy_with_fermi_level_at_valence_band_top_eV": null, "formation_energy_with_fermi_level_in_mid_gap_eV": null}, "ground_state": {"method": "r²SCAN", "program": "our DFT code", "energy_above_hull_meV_per_atom": 0, "magnetic_order": "none"}, "notes_on_the_results": {"notes": ["The band edges are HSE06's, by our DFT code, 7.1 eV apart. Aligned by the mean electrostatic potential, HSE06's valence-band top lies 0.81 eV below r²SCAN's, and its conduction-band bottom 0.35 eV above r²SCAN's, whose gap is 5.90 eV with the supercell's settings. Unless it is said below, a deep level stays put while those edges move, so its depth changes by that edge's shift.", "The defect's levels aren't settled, since at a charge of 0 and −2 the whole cell rearranged. Started from the same rearrangement, the perfect supercell gains nothing that matters in PBEsol, so the rearrangement is the defect's own, and reaches too far for this cell.", "The study goes on without counting those runs of the defect, so none of the numbers below is settled. That leaves no calculated state at a charge of −2, though one there may be stable. It may lie far lower, so any formation energy below may be far too high, and any charge beyond those that were calculated is a guess. As the Fermi level rises through the gap, the defect's charge goes from +2 to 0, then −1. (+2/0) lies 5.07 eV above the valence-band top and 1.99 eV below the conduction-band bottom. It takes more than one electron at once (negative U), and there the charge +1 lies 0.39 eV higher. (0/−1) lies 5.84 eV above the valence-band top and 1.22 eV below the conduction-band bottom.", "At a charge of +2, it has 6 O at 2.33 Å and 3 H at 2.97 Å, where Na had 6 O at 2.40 Å and 3 H at 2.78 Å. At a charge of 0, it has 6 O at 2.33 to 2.52 Å and 2 H at 2.84 to 2.88 Å, where Na had 6 O at 2.40 Å and 3 H at 2.78 Å (of which 1 H is now 3.36 Å away), and lies 0.4 Å off the site, and one O atom has moved 0.9 Å off its site. At a charge of −1, with one unpaired electron and 71% of the atoms' spin on one Pm and one P, it has 6 O at 2.41 to 2.61 Å, 2 H at 2.74 to 2.87 Å and 1 P at 2.77 Å, where Na had 6 O at 2.40 Å and 3 H at 2.78 Å (of which 1 H is now 3.36 Å away), and lies 0.4 Å off the site, and one O atom has moved 1.1 Å off its site.", "Formation energy, not settled: 2.60 eV with the Fermi level in mid-gap (−4.46 eV at the valence-band top and 4.45 eV at the conduction-band bottom), with chemical potentials, counted from the elements at 0 K, of −6.31 eV for Pm and −2.07 eV for Na, in equilibrium with N₂ gas at 1000 K and 1 bar, solid Na₅P₃O₁₀ from the Materials Project, solid NaPO₃ from the Materials Project, solid P₁₅H (structure by analogy) and solid PmPO₄ (structure by analogy). By these energies the crystal can't form from H₂, N₂ and O₂ at 1000 K and 1 bar (−0.71 eV for H, −1.03 eV for N and −1.10 eV for O), so the growth that needs the least of those gases is taken, whether or not it is the best. Where the energy is below zero, the defect would form until it had moved the Fermi level.", "At a charge of 0 the defect can capture a hole from the valence-band top, which frees 4.68 eV. Its luminescence isn't settled, since its levels aren't, so these numbers are only for information. The atoms then move, by 7.3 amu^½ Å in mass-weighted distance, and give 2.54 eV to phonons, so the emission peaks at 2.13 eV. Of that relaxation, 0.41 eV is the correction for the cell's size, mostly for the ions' polarisation beyond it. The motion and its forces are only those within the cell. By the forces that set off that motion, the phonons' mean energy is 86 meV, and so the Huang–Rhys factor is 30. That makes the band 1.10 eV wide at half its height in the cold, and 1.14 eV at 300 K. The two states' parabolas cross 0.45 eV up, which is the classical barrier to capture without light. Any error in HSE06's gap passes into these energies. This capture is at the level (+1/0), 4.68 eV above the valence-band top and 2.39 eV below the conduction-band bottom. That isn't among the levels above, since the state at a charge of +1 misses being stable by 0.39 eV where it comes nearest. In that state, with one unpaired electron and 84% of the atoms' spin on one Pm, it has 6 O at 2.40 to 2.51 Å and 2 H at 2.82 to 2.91 Å, where Na had 6 O at 2.40 Å and 3 H at 2.78 Å (of which 1 H is now 2.99 Å away).", "At a charge of 0 and −2 at least one starting structure didn't settle, or rearranged the whole cell, and is left out. The 4f electrons of Pm are held in the core, so any band edge, level or trapping that they would bring is left out.", "These further numbers aren't settled. States at a charge of 0 and −2 aren't counted, since the whole cell rearranged. If they are counted, then by r²SCAN's own states, at +2, +1, 0, −1 and −2, (+2/0) lies 2.41 eV below the conduction-band bottom, and (0/−2) lies 1.52 eV below the conduction-band bottom."]}, "run_times": {"this_property": ["Our DFT code, r²SCAN single point (18 atoms, 4×4×4 k-mesh): 7 s on 4 vCPUs (AMD EPYC).", "Our DFT code, HSE06 single point (18 atoms, 4×4×4 k-mesh): 22 s on 16 vCPUs (AMD EPYC).", "Our DFT code, r²SCAN single point with band energies (18 atoms, 5×5×5 k-mesh, bands at 4 k-points): 12 s on 4 vCPUs (AMD EPYC).", "Our DFT code, r²SCAN DFPT Γ-point phonons, permittivity and Born charges with their ground state (18 atoms, 4×4×4 k-mesh, further k-points of its own for the field's response): 21 s on 16 vCPUs (AMD EPYC).", "pydefect, finite-size charge corrections, 19 runs: 2 to 4 s each on 4 vCPUs, summing to 51 s.", "Its runs, timed or not, include those on the perfect crystal, and any on an element, but not those behind its hull of competing phases."]}}